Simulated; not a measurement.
{"material": "A free film of θ (C2/m) Al2O3 with (001) faces, 7 layers of cations thick, at its crystal's own lattice, bare", "series": ["A free film of θ (C2/m) Al2O3 with (001) faces, at its crystal's own lattice, bare. What changes is the thickness."], "method": "Plane-wave PAW DFT in VASP 6.6.1, with static nuclei and a 600 eV cutoff, on a neutral periodic film of Al14O21 with 14 Å of vacuum and a dipole correction. It was cut from the crystal's r²SCAN+rVV10 structure (indexed on a cell of 11.771, 2.904 and 5.610 Å at 90.0°, 104.0° and 90.0°), with a face of 2.904 × 6.062 Å at 76.1°. Energies are on a 4×2 k-mesh that is shifted off Γ. Levels are on a 4×2 one with Γ, which can miss a band's edge, and so are HSE06's energies, as differences from r²SCAN+rVV10's. One-shot HSE06 is HSE06's energy and levels on r²SCAN+rVV10's orbitals, without self-consistency. There is no vibrational energy, substrate or electrode. The learned potential PET-MAD, with an electrostatic term of ours, relaxed 406 arrangements of a face on 1 cut between the layers of cations, with the inside held, and then 14 whole films. It also relaxed 5 starts made from the forms that like films take at another thickness or strain, in a smaller cell or in a like compound. With steps from PET-MAD, r²SCAN+rVV10 relaxed 1 structure. No larger cell was searched, and no other phase unless this film or a like one fell into it. Every atom was free, with no symmetry. The other functionals' values are single points on that structure and on its crystal's. By our own marks, a film keeps its phase if at most a twentieth of its middle layers' bonds break, as few are new, and as vectors they lie within 0.35 Å of the crystal's on average. A bond that moves by over 1.2 Å counts as broken.", "known_errors": ["r²SCAN+rVV10's bare surface energies, as means over Wulff shapes, against 17 measured on oxides, nearly all by calorimetry on powders: 28% off on average (our mark is 25%), and 7 are too large in size; the changes between them are 79% off (mark 50%), and 37 of 49 go the right way. This missed our marks. The measurements disagree too: monoclinic ZrO2 has 3.45 J/m² by its heat of solution (Radha et al., 2009), and 1.93 by that of adsorbing water (Drazin and Castro, 2015).", "r²SCAN+rVV10's shifts of the outer atoms, against 18 from diffraction on TiO2, Al2O3, MgO and ZnO: 64% off on average (our mark is 40%), and 12 are too large in size; 16 of 18 have the right sign. This missed our marks.", "The crystals' ionisation energies in HSE06, one-shot or self-consistent, against 9 from photoemission on oxides and GaN: 7% off on average (our mark is 10%), and 3 are too large in size; the changes between them are 71% off (mark 50%), and 24 of 27 go the right way. This missed our marks.", "A search with twice the effort, from another seed, found a lower form, by over 0.02 J/m², in 0 of 40 bare films that keep their phase. The largest gain was 0.00 J/m², or 0% of their mean surface energy.", "The records give the forms so found, but a film with no such start may have missed as much.", "In PBEsol, Quantum ESPRESSO's energies for each area differ from VASP's by 1.1% on average, in 82 of our bare films.", "On average over the 27 of our bare Al2O3 films that had both, one-shot HSE06 differs from self-consistent HSE06 by 0.2% in the energy for each area, +0.06 eV (+0.8%) in the ionisation energy and -0.01 eV (-0.2%) in the gap."], "thickness_at_the_crystal's_density_nm": 1.9, "r²SCAN+rVV10_phase": "Of the 37 bonds that its middle has as cut, it has broken 0, and it has made 0 new. As vectors they lie 0.06 Å from the crystal's. The coordination there is 4.9. So it keeps its phase.", "energies": {"about": "The film's energy over that of its crystal, for the area of its two faces, so it's their mean.", "surface_energy_J_per_m2": {"r²SCAN+rVV10": 2.14, "r²SCAN": 1.915, "PBEsol": 1.816, "LDA": 2.045, "one-shot HSE06": 1.755, "HSE06": 1.75, "spread_as_percent_of_the_main_value": 18}, "the_compound's_usual_phase": "α (corundum, R-3c)", "the_film's_energy_over_that_phase's_crystal_meV_per_cation": {"r²SCAN+rVV10": 403.1, "r²SCAN": 346.5, "PBEsol": 371.4, "LDA": 439.4, "one-shot HSE06": 312.5, "HSE06": 311.6}, "its_own_crystal's_part_of_that_meV_per_cation": {"r²SCAN+rVV10": 76.9, "r²SCAN": 54.6, "PBEsol": 94.7, "LDA": 127.8, "one-shot HSE06": 45.1, "HSE06": 44.9}}, "r²SCAN+rVV10_stress": {"about": "The film's stress beyond its crystal's, as the mean of its two faces. It's positive where a face would shrink, and x is along the cell's first axis.", "surface_stress_N_per_m": {"xx": -3.26, "yy": 3.14, "xy": 0.0}}, "levels_eV": {"the_top's_vacuum_over_the_bottom's": {"r²SCAN+rVV10": -1.77, "r²SCAN": -1.78, "PBEsol": -1.66, "LDA": -1.67, "HSE06": -1.81}, "about_the_edges": "Against the vacuum beside each face. The film's own edges are its last filled and first empty levels, wherever in the film they lie. The crystal's edges are those of the bulk, placed by the mean potential at the middle layers' cations, so they leave out surface states and confinement.", "the_film's_own_edges": {"r²SCAN+rVV10": {"top": {"ionisation_energy": 6.85, "electron_affinity": 3.18}, "bottom": {"ionisation_energy": 8.63, "electron_affinity": 4.95}, "gap": 3.67}, "one-shot HSE06": {"top": {"ionisation_energy": 7.71, "electron_affinity": 3.02}, "bottom": {"ionisation_energy": 9.48, "electron_affinity": 4.79}, "gap": 4.68}, "HSE06": {"top": {"ionisation_energy": 7.65, "electron_affinity": 2.95}, "bottom": {"ionisation_energy": 9.46, "electron_affinity": 4.75}, "gap": 4.71}}, "the_crystal's_edges": {"r²SCAN+rVV10": {"top": {"ionisation_energy": 8.42, "electron_affinity": 2.85}, "bottom": {"ionisation_energy": 10.19, "electron_affinity": 4.62}, "gap": 5.56}, "one-shot HSE06": {"top": {"ionisation_energy": 9.26, "electron_affinity": 2.69}, "bottom": {"ionisation_energy": 11.03, "electron_affinity": 4.46}, "gap": 6.57}, "HSE06": {"top": {"ionisation_energy": 9.21, "electron_affinity": 2.6}, "bottom": {"ionisation_energy": 11.02, "electron_affinity": 4.41}, "gap": 6.61}}}, "r²SCAN+rVV10_structure": {"about": "Coordinations are Hoppe's effective ones, with their weighted bond lengths. An anion's charge is Bader's, with its hydrogens'. A face's anions are those down to 1.2 Å under its outer layer of cations.", "space_group_within_0.05_A": "Cm", "its_cut_leaves_two_like_faces": false, "the_crystal": {"coordination": 4.9, "bond_A": 1.85, "bader_charge_e": 2.5, "anions": ["4 O on 3 cations at 1.81 Å, -1.66 e", "2 O on 4 cations at 1.93 Å, -1.68 e"]}, "layers_of_cations_from_the_top": {"coordination": [3.9, 4.8, 4.9, 4.9, 4.9, 4.9, 4.0], "bond_A": [1.777, 1.833, 1.851, 1.849, 1.846, 1.839, 1.839], "bader_charge_e": [2.48, 2.5, 2.5, 2.5, 2.5, 2.5, 2.49]}, "spacings_between_them_A": [2.836, 2.576, 2.834, 2.6, 2.891, 2.633], "their_changes_from_the_crystal's_percent": [0.0, -1.1, -0.1, -0.2, 1.9, 1.1], "each_face's_anions_and_any_foreign_ones_inside": {"top": ["1 O on 2 cations at 1.71 Å, -1.61 e", "2 O on 3 cations at 1.79 Å, -1.68 e"], "bottom": ["1 O on 2 cations at 1.66 Å, -1.61 e", "1 O on 3 cations at 1.86 Å, -1.66 e", "1 O on 4 cations at 1.98 Å, -1.68 e"]}, "cell_A": [[2.904, 0.0, 0.0], [1.452, 5.886, 0.0], [0.0, 0.0, 32.5]], "fractional_positions": {"O": "0.9531 0.0962 0.7850; 0.6705 0.6615 0.7697; 0.3297 0.3430 0.7297; 0.0532 0.8960 0.7034; 0.7222 0.5580 0.6709; 0.4164 0.1697 0.6449; 0.0825 0.8375 0.6231; 0.7741 0.4543 0.5926; 0.4574 0.0877 0.5679; 0.1589 0.6848 0.5317; 0.8412 0.3203 0.5070; 0.5309 0.9409 0.4777; 0.1985 0.6058 0.4543; 0.8880 0.2268 0.4268; 0.5647 0.8736 0.4007; 0.2935 0.4160 0.3631; 0.9611 0.0809 0.3310; 0.6491 0.7050 0.3175; 0.2997 0.4038 0.2838; 0.5630 0.8773 0.2521; 0.8758 0.2516 0.2150", "Al": "0.8257 0.3510 0.7605; 0.0805 0.8414 0.7595; 0.2979 0.4067 0.6780; 0.5671 0.8681 0.6674; 0.9316 0.1393 0.6025; 0.1920 0.6186 0.5844; 0.4208 0.1611 0.5157; 0.6857 0.6313 0.4968; 0.0428 0.9171 0.4363; 0.3102 0.3824 0.4162; 0.5283 0.9466 0.3489; 0.8029 0.3973 0.3257; 0.1362 0.7308 0.2757; 0.4097 0.1838 0.2368"}}, "run_times": ["a crystal's r²SCAN+rVV10 relaxation in VASP, with steps from PET-MAD (10 atoms): 394 s on 16 vCPUs (Intel Xeon).", "a search of the faces with the learned potential PET-MAD, 2 runs (35 atoms): 137 to 187 s each on 16 vCPUs (AMD EPYC, Intel Xeon).", "a film's r²SCAN+rVV10 relaxation in VASP, with steps from PET-MAD (35 atoms): 455 s on 16 vCPUs (Intel Xeon).", "relaxations with the learned potential PET-MAD (35 atoms): 28 s on 8 vCPUs (AMD EPYC).", "a film's single points in VASP, in r²SCAN+rVV10, r²SCAN, PBEsol and the LDA, with Bader's charges by critic2 (35 atoms): 330 s on 16 vCPUs (AMD EPYC).", "a film's one-shot HSE06 single point in VASP, after one in r²SCAN+rVV10 (35 atoms): 234 s on 16 vCPUs (AMD EPYC).", "a film's HSE06 single point in VASP, after one in r²SCAN+rVV10 (35 atoms): 1,523 s on 32 vCPUs (AMD EPYC).", "a crystal's single points in VASP, in r²SCAN+rVV10, r²SCAN, PBEsol and the LDA, with Bader's charges by critic2, 2 runs (10 atoms): 143 to 185 s each on 8 vCPUs (AMD EPYC).", "a crystal's one-shot HSE06 single point in VASP, after one in r²SCAN+rVV10, 3 runs (10 atoms): 70 to 212 s each on 8 vCPUs (AMD EPYC).", "a crystal's HSE06 single point in VASP, after one in r²SCAN+rVV10 (10 atoms): 370 s on 16 vCPUs (AMD EPYC).", "a crystal's single points in VASP, in r²SCAN+rVV10, r²SCAN, PBEsol and the LDA, with Bader's charges by critic2 (10 atoms): 132 s on 16 vCPUs (AMD EPYC).", "a crystal's HSE06 single point in VASP, after one in r²SCAN+rVV10, 2 runs (10 atoms): 512 to 780 s each on 32 vCPUs (AMD EPYC).", "a crystal's r²SCAN+rVV10 relaxation in VASP, with steps from PET-MAD (10 atoms): 409 s on 8 vCPUs (AMD EPYC)."]}